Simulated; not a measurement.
{"material": "amorphous Dy₀.₆Hf₀.₄O₁.₄₆N₀.₁₆ on GaN", "family": "amorphous insulators on GaN and silicon carbide", "design": {"channel": "GaN", "host": "Dy", "guest": "Hf", "share": 0.4, "nitrogen": 0.1}, "what": "one cell of amorphous Dy₀.₆Hf₀.₄O₁.₄₆N₀.₁₆", "formula": "Dy22Hf15N6O54", "method": "Quenched from the melt with the learned potential PET-MAD, which also gave the vibrations, and relaxed with its cell in r²SCAN (our DFT code). The gap with vibrations is from one snapshot, so its difference from the gap at rest is noisy. A gap is at Γ. It passes over one filled level for every 20 anions, and up to as many empty ones that are spread over fewer than ten atoms. The optical permittivity is from r²SCAN in VASP.", "check_against_measurements": {"summary": "Barriers for holes were compared with 18 photoemission values from three groups, mostly of simple oxides on GaN. A change of insulator within one group's values was 0.63 eV off, against 1.03 eV for predicting no change, but among the metal oxides alone it was hardly better than predicting no change. Barriers for electrons failed the same check (1.6 eV off, no better than no change), and oxynitrides, the interface's own dipole and the other properties are unchecked.", "properties": {"barrier for holes": {"bar": "missed, with an error in a change of 0.63 eV, where 0.5 was allowed and predicting no change gives 1.03", "least_change_taken_as_resolved": "0.65 eV"}}, "failed": {"barrier for electrons": "an error in a change of 1.63 eV, against a bar of 0.50 and 1.60 for predicting no change"}}, "known_limit": "Against 12 measured cases on GaN and SiC, ten of this method's conduction edges were within about 0.8 eV, as often high as low. MgO's was about 3 eV too low, and that of an oxide of Al and Ti 1.5 eV too high. So a change in the barrier for electrons between insulators was no better than predicting none. Where our DFT code holds a lanthanide's 4f shell in the core, it uses pslibrary's PAW files with an added f projector. That projector was set by agreement with VASP, so a repeat in VASP isn't wholly independent.", "caveats": ["The learned potential treated Dy as Y. DFT has Dy with its 4f shell in the core, so the edges leave out any 4f levels.", "By our own rule, a cell is partly crystallised if its cations' strongest Bragg peak is over half a perfect crystal's. Glassy ones have 0.15 to 0.4 of it, and some lie between.", "The hybrid's gaps of these glasses can miss those of real films by about 2 eV either way. Silica's is 9.9 eV against a measured 8.9 (Afanas'ev and Stesmans, 2000), and MgO's barriers on GaN are 2.3 eV for holes and 0.1 for electrons, against a measured 1.2 and 2.8 (Supardan and colleagues, 2019)."], "quench_ps": 13.8, "partly_crystallised": false, "density_g_cm3": 8.597, "optical_permittivity_zz": 4.228, "gap_ev": {"r2scan": 3.392, "hse06": 4.224, "dielectric_dependent_pbe0": 4.851, "dielectric_dependent_pbe0_with_vibrations": 4.667}, "cations": {"Dy": {"anions_around": 6.182, "median_bond_angstrom": 2.296}, "Hf": {"anions_around": 6.0, "median_bond_angstrom": 2.103}}, "largest_force_left_ev_angstrom": 0.033, "structure_from_learned_potential": {"lattice_angstrom": [[11.179, 0.0, 0.0], [0.0, 11.179, 0.0], [0.0, 0.0, 11.179]], "sites_fractional": [["O", 0.9223, 0.8083, 0.0958], ["Hf", 0.5226, 0.6047, 0.5791], ["N", 0.4073, 0.5254, 0.9728], ["O", 0.4414, 0.7814, 0.9312], ["Dy", 0.8337, 0.9247, 0.9673], ["Hf", 0.3198, 0.6668, 0.855], ["N", 0.0475, 0.1973, 0.5038], ["Dy", 0.8, 0.3889, 0.2553], ["O", 0.893, 0.6903, 0.3083], ["O", 0.6514, 0.807, 0.2166], ["Dy", 0.4775, 0.8939, 0.0841], ["O", 0.2717, 0.96, 0.0777], ["O", 0.5502, 0.2936, 0.8555], ["O", 0.8041, 0.803, 0.8167], ["O", 0.4368, 0.231, 0.306], ["Dy", 0.8475, 0.8887, 0.2794], ["Dy", 0.7902, 0.6379, 0.4685], ["Dy", 0.2824, 0.4391, 0.624], ["O", 0.3199, 0.2813, 0.5095], ["Dy", 0.3573, 0.3389, 0.901], ["O", 0.1839, 0.6937, 0.2253], ["O", 0.9575, 0.4839, 0.1666], ["Hf", 0.7633, 0.8669, 0.6384], ["Dy", 0.0935, 0.3296, 0.1151], ["N", 0.7387, 0.8394, 0.4617], ["O", 0.5959, 0.9105, 0.7155], ["O", 0.8209, 0.0333, 0.6287], ["O", 0.4345, 0.8084, 0.2618], ["O", 0.3852, 0.0345, 0.8187], ["Hf", 0.5659, 0.6403, 0.2277], ["Hf", 0.1935, 0.1694, 0.6153], ["O", 0.4535, 0.6954, 0.7273], ["Dy", 0.3184, 0.3877, 0.3459], ["N", 0.6874, 0.5324, 0.1598], ["N", 0.4997, 0.0912, 0.0743], ["O", 0.5958, 0.6439, 0.4005], ["O", 0.2462, 0.2162, 0.0131], ["O", 0.7825, 0.1066, 0.8733], ["O", 0.3256, 0.0496, 0.5504], ["Hf", 0.025, 0.129, 0.3331], ["Dy", 0.3246, 0.1272, 0.1655], ["Dy", 0.2037, 0.0509, 0.9038], ["Dy", 0.0892, 0.6973, 0.6503], ["O", 0.2768, 0.2767, 0.7413], ["O", 0.4001, 0.5601, 0.2376], ["O", 0.9425, 0.2388, 0.2132], ["Hf", 0.5738, 0.8589, 0.3897], ["O", 0.7799, 0.0299, 0.1371], ["Dy", 0.1156, 0.8497, 0.1215], ["Hf", 0.2696, 0.5691, 0.0997], ["O", 0.8568, 0.0664, 0.3791], ["O", 0.1738, 0.4531, 0.9789], ["O", 0.1909, 0.457, 0.2222], ["O", 0.1331, 0.4471, 0.4821], ["O", 0.108, 0.0667, 0.7306], ["O", 0.0147, 0.0211, 0.9747], ["O", 0.0573, 0.3173, 0.7093], ["Hf", 0.7397, 0.1399, 0.491], ["Dy", 0.569, 0.0883, 0.8794], ["O", 0.7368, 0.4466, 0.8026], ["O", 0.2125, 0.7056, 0.9941], ["O", 0.703, 0.2622, 0.3662], ["Dy", 0.6291, 0.145, 0.2135], ["O", 0.4499, 0.7925, 0.5095], ["O", 0.579, 0.2039, 0.5942], ["Hf", 0.4539, 0.155, 0.4746], ["O", 0.1778, 0.2149, 0.2662], ["Dy", 0.8542, 0.6277, 0.0894], ["Hf", 0.8196, 0.6125, 0.7738], ["O", 0.8946, 0.4671, 0.4207], ["O", 0.6733, 0.6841, 0.671], ["O", 0.6943, 0.6352, 0.9264], ["O", 0.6633, 0.4855, 0.5572], ["O", 0.6326, 0.9046, 0.9562], ["Hf", 0.9809, 0.3692, 0.5494], ["O", 0.0496, 0.9617, 0.273], ["Dy", 0.9253, 0.155, 0.7416], ["O", 0.9412, 0.5822, 0.9074], ["Hf", 0.5996, 0.7685, 0.8404], ["O", 0.7113, 0.2911, 0.0945], ["O", 0.8116, 0.2759, 0.611], ["O", 0.1943, 0.5531, 0.7589], ["O", 0.4743, 0.4569, 0.6842], ["Dy", 0.3135, 0.7072, 0.3797], ["Dy", 0.626, 0.4476, 0.9777], ["Hf", 0.6347, 0.3606, 0.6816], ["Dy", 0.3892, 0.8993, 0.6771], ["O", 0.3744, 0.5436, 0.4814], ["Dy", 0.0517, 0.5732, 0.3306], ["O", 0.1432, 0.7004, 0.4738], ["O", 0.8964, 0.7302, 0.624], ["O", 0.9795, 0.3064, 0.9365], ["O", 0.9564, 0.5181, 0.6828], ["Dy", 0.8622, 0.1822, 0.0366], ["O", 0.2319, 0.7985, 0.7476], ["Hf", 0.0478, 0.4473, 0.8446], ["N", 0.5798, 0.0413, 0.4009]]}, "structure_after_r2scan": {"lattice_angstrom": [[11.025, 0.168, -0.042], [0.168, 11.287, -0.07], [-0.042, -0.07, 11.18]], "sites_fractional": [["O", 0.9206, 0.8079, 0.0983], ["Hf", 0.5236, 0.6061, 0.5786], ["N", 0.4077, 0.5197, 0.9714], ["O", 0.4483, 0.773, 0.9417], ["Dy", 0.8363, 0.9245, 0.9667], ["Hf", 0.3257, 0.6646, 0.8583], ["N", 0.0476, 0.1982, 0.5037], ["Dy", 0.7977, 0.3904, 0.2536], ["O", 0.89, 0.6895, 0.3068], ["O", 0.6511, 0.8092, 0.2167], ["Dy", 0.4825, 0.8982, 0.0847], ["O", 0.276, 0.9559, 0.0781], ["O", 0.5541, 0.2933, 0.8504], ["O", 0.8043, 0.8009, 0.8168], ["O", 0.4351, 0.2297, 0.3073], ["Dy", 0.8461, 0.8892, 0.278], ["Dy", 0.7901, 0.6388, 0.4693], ["Dy", 0.2867, 0.4406, 0.6273], ["O", 0.3185, 0.2809, 0.5137], ["Dy", 0.3585, 0.326, 0.9119], ["O", 0.1777, 0.6911, 0.2249], ["O", 0.9556, 0.4822, 0.1668], ["Hf", 0.764, 0.8688, 0.6381], ["Dy", 0.0901, 0.3296, 0.1175], ["N", 0.7376, 0.8399, 0.4621], ["O", 0.5936, 0.9135, 0.714], ["O", 0.8229, 0.0324, 0.626], ["O", 0.4313, 0.811, 0.2602], ["O", 0.3841, 0.0343, 0.8183], ["Hf", 0.5637, 0.6443, 0.2268], ["Hf", 0.1932, 0.1751, 0.6209], ["O", 0.4543, 0.7009, 0.7284], ["Dy", 0.3156, 0.3865, 0.3505], ["N", 0.6852, 0.5349, 0.1562], ["N", 0.495, 0.0994, 0.0688], ["O", 0.5952, 0.6463, 0.3992], ["O", 0.2378, 0.209, 0.0169], ["O", 0.7854, 0.103, 0.8712], ["O", 0.3254, 0.0509, 0.5518], ["Hf", 0.0255, 0.1284, 0.3326], ["Dy", 0.32, 0.1221, 0.1686], ["Dy", 0.2033, 0.0449, 0.9073], ["Dy", 0.0914, 0.6975, 0.6544], ["O", 0.2817, 0.2834, 0.746], ["O", 0.3997, 0.5638, 0.2379], ["O", 0.9395, 0.2378, 0.2121], ["Hf", 0.5706, 0.8619, 0.3898], ["O", 0.7782, 0.0319, 0.135], ["Dy", 0.1163, 0.8496, 0.1188], ["Hf", 0.2682, 0.5663, 0.0995], ["O", 0.8594, 0.0639, 0.3769], ["O", 0.1749, 0.4462, 0.9802], ["O", 0.1916, 0.4561, 0.2211], ["O", 0.1344, 0.4451, 0.482], ["O", 0.1096, 0.0709, 0.7331], ["O", 0.0188, 0.0105, 0.9818], ["O", 0.0603, 0.3143, 0.7062], ["Hf", 0.7398, 0.1394, 0.4881], ["Dy", 0.5693, 0.0882, 0.8755], ["O", 0.7374, 0.4483, 0.8009], ["O", 0.2132, 0.7031, 0.9945], ["O", 0.7079, 0.2624, 0.3651], ["Dy", 0.6264, 0.1515, 0.2108], ["O", 0.4458, 0.7952, 0.5081], ["O", 0.5781, 0.2064, 0.5901], ["Hf", 0.4515, 0.1528, 0.4753], ["O", 0.176, 0.2187, 0.2696], ["Dy", 0.8526, 0.6288, 0.0907], ["Hf", 0.8204, 0.6107, 0.7733], ["O", 0.8944, 0.4678, 0.4181], ["O", 0.6742, 0.6865, 0.668], ["O", 0.694, 0.6365, 0.9243], ["O", 0.6667, 0.4869, 0.5565], ["O", 0.6323, 0.9091, 0.9538], ["Hf", 0.9806, 0.3705, 0.5474], ["O", 0.0576, 0.9626, 0.2727], ["Dy", 0.9239, 0.157, 0.7386], ["O", 0.9427, 0.5784, 0.9089], ["Hf", 0.6015, 0.7721, 0.8393], ["O", 0.7077, 0.2931, 0.0936], ["O", 0.8108, 0.2759, 0.611], ["O", 0.1947, 0.5546, 0.7622], ["O", 0.4777, 0.4642, 0.6835], ["Dy", 0.3126, 0.706, 0.3779], ["Dy", 0.6227, 0.4521, 0.9728], ["Hf", 0.6375, 0.3615, 0.6795], ["Dy", 0.3835, 0.899, 0.6758], ["O", 0.375, 0.543, 0.4805], ["Dy", 0.0516, 0.5728, 0.3316], ["O", 0.144, 0.6956, 0.477], ["O", 0.8977, 0.7292, 0.6235], ["O", 0.9777, 0.3041, 0.9337], ["O", 0.9567, 0.5152, 0.682], ["Dy", 0.8603, 0.1819, 0.0349], ["O", 0.2307, 0.8004, 0.7532], ["Hf", 0.0502, 0.4423, 0.8448], ["N", 0.5824, 0.0426, 0.3961]]}, "run_times": ["r²SCAN and HSE06 on the channel's crystal in our DFT code (4 atoms): 11 s on 16 vCPUs (Intel Xeon).", "melt, quench and vibrations of the glass with PET-MAD, 6 runs (97 atoms): 1,806 to 2,161 s each on 4 vCPUs (AMD EPYC).", "r²SCAN relaxation of the glass in our DFT code, 6 runs (97 atoms): 147 to 404 s each on 16 vCPUs (AMD EPYC, Intel Xeon).", "levels of the glass in our DFT code, once with HSE06 and twice with dielectric-dependent PBE0, 6 runs (97 atoms): 408 to 1,083 s each on 16 vCPUs (AMD EPYC, Intel Xeon).", "melt and quench of the insulator on the channel with PET-MAD, 10 runs (281 atoms): 650 to 1,600 s each on 16 vCPUs (AMD EPYC, Intel Xeon).", "r²SCAN relaxation of the stack in our DFT code, 10 runs (371 atoms): 415 to 814 s each on 16 vCPUs (AMD EPYC, Intel Xeon)."]}